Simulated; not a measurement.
{"formula": "RbK2InSb2", "space_group": "Ibam", "property": "orbital make-up of the electronic states", "method": {"name": "r²SCAN+rVV10, with Löwdin's projections of the states", "program": "our DFT code", "known_error": "In our tests on 61 crystals, our DFT code and VASP agreed within 0.05 eV on a centre and 1 point on a share nine times in ten, but another choice of orbitals often changes a share by 10 to 60% of itself, and typically moves a centre by 0.1 eV, or by 0.3 for an early metal's d and 0.7 for a metal's p."}, "notes": ["Our DFT code projects the states on free atoms' orbitals, made orthogonal by Löwdin's method, and our own script averages over energy, so counts and shares are approximate.", "A shell's centre is the mean energy of the middle 80% of its filled states, over all its element's atoms, and its marks are the means around their 10% and 90% points. Its count includes its share of the bonds, so a formally empty shell has one too.", "Energies are from the valence-band top, and states are counted down to −17 eV. A shell may have gaps between its marks, so its centre is a mean and needn't be a level. Weight in a distant band can pull a mark far out, and the centre too.", "The shares of the highest filled and the lowest empty state are means over any states that are degenerate with them. Those within 0.3 eV can differ, since a flatter band nearby can outweigh that state.", "These states are calculated without spin–orbit coupling, which would split In 5p, Rb 4p and Sb 5p.", "The remaining notes are on the crystal's structure and ground state.", "Without spin–orbit coupling, a narrow gap in r²SCAN+rVV10 of a compound of Sb, Te, Hg or Tl can be too wide as well as too narrow.", "With spin–orbit coupling a gap in r²SCAN+rVV10 is usually too narrow, so it needn't be nearer the real one than the gap without."], "caution": "Some of these results are doubtful; see the notes after them.", "values": {"filled_shells": {"Rb 4p": {"electrons_per_atom": 6.0, "centre_eV": -12.08, "lower_mark_eV": -12.4, "upper_mark_eV": -11.9}, "K 3p": {"electrons_per_atom": 6.0, "centre_eV": -14.7, "lower_mark_eV": -14.8, "upper_mark_eV": -14.6}, "In 5s": {"electrons_per_atom": 1.1, "centre_eV": -5.25, "lower_mark_eV": -9.1, "upper_mark_eV": -3.9}, "In 5p": {"electrons_per_atom": 2.0, "centre_eV": null, "lower_mark_eV": null, "upper_mark_eV": -0.9}, "Sb 5s": {"electrons_per_atom": 1.7, "centre_eV": -8.04, "lower_mark_eV": -9.1, "upper_mark_eV": -5.1}, "Sb 5p": {"electrons_per_atom": 4.2, "centre_eV": -1.0, "lower_mark_eV": -3.4, "upper_mark_eV": -0.1}}, "shares_within_0.3_eV_of_the_valence_band_top_percent": {"Sb 5p": 91, "In 5p": 1, "the rest": 7}, "shares_within_0.3_eV_of_the_conduction_band_bottom_percent": {"Sb 5p": 28, "In 5s": 25, "Sb 5s": 3, "In 5p": 3, "the rest": 40}, "shares_of_the_highest_filled_state_percent": {"Sb 5p": 96, "the rest": 4}, "shares_of_the_lowest_empty_state_percent": {"Sb 5s": 27, "Sb 5p": 4, "In 5s": 3, "the rest": 66}}, "structure": {"cell": {"a": 8.885, "b": 14.828, "c": 7.457}, "sites": [["Rb", "4a", 0, 0, 0.25], ["K", "8j", 0.1816, 0.3227, 0], ["In", "4b", 0.5, 0, 0.25], ["Sb", "8j", 0.188, 0.6001, 0]], "relaxed_in": "r²SCAN+rVV10", "starting_structure": "a calculated one from the Open Quantum Materials Database"}, "ground_state": {"method": "r²SCAN+rVV10", "program": "our DFT code", "energy_above_hull_meV_per_atom": 24, "magnetic_order": "none"}, "notes_on_the_results": {"notes": ["Part of In 5p lies far down, among the s bands, which pull its lower mark down to −8.4 eV, and can pull its centre too, which comes out at −3.24 eV, so neither is given as a value.", "The highest energy at which Rb 4p holds most of the states is −11.77 eV, and the next band begins 2.40 eV above that. The highest energy at which K 3p holds most of the states is −14.67 eV, with no empty range between that and the next filled states.", "The rest of the states lies in shells that aren't named, such as most elements' outer s, or in no orbital, as between the atoms. At the conduction-band bottom it is so large that the named shells are a poor description. Most metals' empty p shells aren't projected on, so their neighbours' counts and shares take in part of that weight."]}, "run_times": {"this_property": ["Our DFT code, r²SCAN+rVV10 single point with density of states (12 atoms, 4×4×4 k-mesh, 9×9×9 k-mesh for the density of states): 51 s on 16 vCPUs (Intel Xeon)."]}}